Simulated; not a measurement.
{"formula": "FeNiRh2", "space_group": "I4/mmm", "property": "orbital make-up of the electronic states", "method": {"name": "r²SCAN, with Löwdin's projections of the states", "program": "our DFT code", "known_error": "In our tests on 61 crystals, our DFT code and VASP agreed within 0.05 eV on a centre and 1 point on a share nine times in ten, but another choice of orbitals often changes a share by 10 to 60% of itself, and typically moves a centre by 0.1 eV, or by 0.3 for an early metal's d and 0.7 for a metal's p."}, "notes": ["Our DFT code projects the states on free atoms' orbitals, made orthogonal by Löwdin's method, and our own script averages over energy, so counts and shares are approximate.", "A shell's centre is the mean energy of the middle 80% of its filled states, over all its element's atoms, and its marks are the means around their 10% and 90% points. Its count includes its share of the bonds, so a formally empty shell has one too.", "Energies are from the Fermi level, and states are counted down to −12 eV. A shell may have gaps between its marks, so its centre is a mean and needn't be a level. Weight in a distant band can pull a mark far out, and the centre too.", "Densities of states are of both spins, and are converged to about 5%, except beside narrow peaks and in dips. Those at the Fermi level are averaged over about 0.1 eV, so beside a steep edge they take in its tail.", "The rest of the states lies in shells that aren't named, such as most elements' outer s, or in no orbital, as between the atoms. Most metals' empty p shells aren't projected on, so their neighbours' counts and shares take in part of that weight.", "The remaining notes are on the crystal's structure and ground state.", "r²SCAN puts the magnetic metals Cr, Fe and Co too low in energy beside many of their compounds, so one that has been made can seem unstable, most of all where that element is among its competing phases.", "r²SCAN can give a metal moments that are too large, or that the real one lacks, and can choose the wrong order."], "caution": "The crystal's structure or ground state is in some doubt; see the notes after the results.", "structure": {"cell": {"a": 3.846, "c": 6.872}, "sites": [["Fe", "2a", 0, 0, 0], ["Ni", "2b", 0, 0, 0.5], ["Rh", "4d", 0, 0.5, 0.25]], "relaxed_in": "r²SCAN", "starting_structure": "a calculated one from the Alexandria database"}, "values": {"filled_shells": {"Fe 3d": {"electrons_per_atom": 6.4, "centre_eV": -3.65, "lower_mark_eV": -5.4, "upper_mark_eV": -1.1}, "Ni 3d": {"electrons_per_atom": 8.7, "centre_eV": -2.22, "lower_mark_eV": -4.3, "upper_mark_eV": -0.7}, "Rh 4d": {"electrons_per_atom": 8.4, "centre_eV": -2.86, "lower_mark_eV": -5.2, "upper_mark_eV": -0.7}}, "states_at_the_fermi_level_per_eV_per_atom": 0.62, "mean_states_per_eV_per_atom_in_ranges_from_the_fermi_level": {"−1.5 to 0 eV": 1.49, "−0.3 to 0 eV": 0.84, "0 to 0.3 eV": 0.57, "0 to 1.5 eV": 0.96}, "shares_at_the_fermi_level_percent": {"Rh 4d": 50, "Ni 3d": 25, "Fe 3d": 12, "the rest": 13}, "states_at_the_fermi_level_per_eV_per_atom_of_its_element": {"Fe 3d": 0.3, "Ni 3d": 0.63, "Rh 4d": 0.61}}, "ground_state": {"method": "r²SCAN", "program": "our DFT code", "energy_above_hull_meV_per_atom": 52, "magnetic_order": "antiferromagnetic"}, "notes_on_the_results": {"notes": ["Within 1.5 eV of the Fermi level the density of states, per eV and atom and averaged over about 0.1 eV, is highest (2.10) at −1.45 eV. Within 1.5 eV of the Fermi level it is lowest (0.53) at +0.10 eV.", "The remaining notes are on the crystal's structure and ground state.", "A non-collinear magnetic order, of which none was calculated, is likely to be lower.", "In its magnetic order, a distortion strains the crystal by up to 0.3%, which is averaged out in the structure that is given."]}, "run_times": {"this_property": ["Our DFT code, r²SCAN single point with density of states (8 atoms, 448 k-points, 3,072-point k-mesh for the density of states, spin-polarised): 52 s on 16 vCPUs (Intel Xeon)."]}}